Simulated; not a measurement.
{"formula": "AgBSe2", "space_group": "P2_1", "property": "relaxed structure and formation energy", "method": {"name": "r²SCAN+rVV10", "program": "dft", "known_error": "On layered crystals in our tests, it missed measured formation enthalpies by 0.08 eV per atom and volumes by 1.9% on average. Its competing phases and elements may have used any of our builds. Put on one zero, their energies agreed within 0.13 meV per atom in nine of ten, but about one magnetic run in fifty ended in another state."}, "notes": ["The hull is built from a list of measured and predicted phases of these elements, in the same method. Most of those were relaxed by a learned potential and then loosely by DFT, which in a few left the potential's cell as it was.", "In our tests the cohesive energies of 22 transition metals missed by 0.4 eV per atom on average, and a compound carries its elements' errors in proportion.", "A label such as Se1 counts that element's sites, in the structure's order.", "The formation energy is relative to fcc Ag, α-rhombohedral B and trigonal Se.", "r²SCAN+rVV10 puts Cu's and Ag's filled d levels too high, so such a compound's gap is typically 0.6 to 1.1 eV too narrow, and can close."], "values": {"formation_energy_eV_per_atom": -0.068, "energy_above_hull_meV_per_atom": 104, "cohesive_energy_eV_per_atom": 3.79, "band_gap_eV": 1.22, "gap_is_direct": true, "least_direct_gap_eV": 1.22, "density_g_per_cm3": 5.37, "volume_Å3_per_atom": 21.37, "magnetic_order": "none", "dimensions_of_bonding": 2, "is_polar": true, "nearest_neighbours_Å": {"B–Se": 1.92, "Ag–B": 2.44}, "neighbours": {"Ag": "1 B at 2.44 Å, 3 Se (2 at 2.61 and 1 at 2.64 Å) and 2 Ag at 3.02 Å [AgBSe₃, with angles of 44 to 155°; 2 more Se at 3.37 to 3.44 Å]", "B": "3 Se (1 at 1.92, 1 at 2.02 and 1 at 2.04 Å) and 1 Ag at 2.44 Å", "Se1": "2 B at 2.02 and 2.04 Å (97° apart) and 1 Ag at 2.64 Å", "Se2": "1 B at 1.92 Å and 2 Ag at 2.61 Å"}, "lowest_mixture_of_other_formulas": [{"formula": "BSe", "space_group": "C2/m", "share_of_atoms": 0.5, "formation_energy_eV_per_atom": -0.238, "structure_is_from": "our own calculations"}, {"formula": "AgSe2", "space_group": "Pa-3", "share_of_atoms": 0.25, "formation_energy_eV_per_atom": -0.088, "structure_is_by_analogy": true}, {"formula": "Ag2Se", "space_group": "P2_12_12_1", "share_of_atoms": 0.25, "formation_energy_eV_per_atom": -0.125, "structure_is_from": "the Materials Project"}], "energy_above_that_mixture_meV_per_atom": 104}, "structure": {"cell": {"a": 5.525, "b": 4.238, "c": 7.32, "beta": 94.06}, "sites": [["Ag", "2a", 0.0742, 0, 0.1395], ["B", "2a", 0.0904, 0.8526, 0.6363], ["Se", "2a", 0.2084, 0.6208, 0.4152], ["Se", "2a", 0.3079, 0.8602, 0.8522]], "relaxed_in": "r²SCAN+rVV10", "before_relaxation": {"source": "a calculated one from the Alexandria database", "space_group": "P2_1", "cell": {"a": 6.21, "b": 4.407, "c": 7.259, "beta": 93.27}, "sites": [["Ag", "2a", 0.056, 0, 0.1383], ["B", "2a", 0.0828, 0.8519, 0.6374], ["Se", "2a", 0.1798, 0.623, 0.4092], ["Se", "2a", 0.2813, 0.8585, 0.8527]]}}, "notes_on_the_results": {"notes": ["DFT reaches this structure both by itself and after a learned potential has taken the relaxation's first steps. No distortion of lower symmetry was looked for, except any that an order of spins or orbitals brings, so the crystal may be unstable against one.", "Through its 3 Se, Ag shares corners with 2 Ag (Ag–Se–Ag 71°) and 4 B. Through its 3 Se, B shares corners with 4 Ag and 2 B (B–Se–B 97°).", "The strongest bonds, judged by their lengths, form layers, and the shortest contact between those is Se–Se at 3.60 Å.", "Another structure of this formula, one built by analogy with a form of CuBSe₂, in space group I-42d, lies 58 meV per atom below the crystal. That structure has a formation energy of −0.127 eV per atom and 18.8 Å³ per atom, and is listed with 8 atoms in its primitive cell. On its own mesh of k-points, that structure's gap is 2.0 eV in r²SCAN+rVV10.", "No moments survive from a start with parallel spins.", "The band gap is direct, at the zone-boundary point k = (0.5, 0, −0.5). Here k is in the reciprocal axes of the conventional cell."]}, "run_times": {"relaxation_and_ground_state": ["The learned potential PET-MAD, first guess at the structure, which DFT may not use (8 atoms): 18 s on 4 vCPUs (AMD EPYC).", "r²SCAN+rVV10 single point, 2 runs (8 atoms, 48 k-points, spin-polarised): 14 to 17 s each on 4 vCPUs (AMD EPYC).", "r²SCAN+rVV10 relaxation, 3 runs (8 atoms): from 13 s (36 k-points, 6 steps) to 28 s (48 k-points, 10 steps) on 4 vCPUs (AMD EPYC), summing to 59 s.", "r²SCAN+rVV10 relaxation (8 atoms, 240 k-points, 3 steps): 14 s on 16 vCPUs (AMD EPYC).", "r²SCAN+rVV10 single point with band energies (8 atoms, 60 k-points, bands at 120 k-points): 9 s on 16 vCPUs (AMD EPYC).", "r²SCAN+rVV10 single point with band energies, 2 runs (8 atoms, 60 k-points): 11 s (bands at 38 k-points) and 16 s (bands at 50 k-points) on 4 vCPUs (AMD EPYC).", "Together these used 15 vCPU-minutes."]}}